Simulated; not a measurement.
{"formula": "C7H6N4O4", "space_group": "P-1", "property": "electric field gradients and quadrupole couplings", "method": {"name": "r²SCAN+rVV10", "program": "dft", "known_error": "In our tests on 74 crystals, 83 quadrupole couplings of various elements lay typically 10% from the measured ones, and within 25% four times in five, though small ones can be far off."}, "notes": ["The gradients are for atoms at rest. Vzz is the tensor's principal value of largest size. A coupling is the size of eQVzz/h, for the isotope's tabulated quadrupole moment Q (Stone, IAEA, INDC(NDS)-0833, 2021). A site's number counts its element's sites in the structure's order.", "Our tests had no ²H, and no ¹⁴N in a molecule. Where water or a CH₃, NH₃ or NH₄ group turns, a measured coupling is an average, and can be far smaller."], "caution": "Some of these results are doubtful; see the notes after them.", "values": {"sites": {"C1": {"Vzz_1e21_V_per_m2": 2.61, "asymmetry": 0.81}, "C2": {"Vzz_1e21_V_per_m2": 2.81, "asymmetry": 0.34}, "C3": {"Vzz_1e21_V_per_m2": 3.28, "asymmetry": 0.27}, "C4": {"Vzz_1e21_V_per_m2": 3.64, "asymmetry": 0.3}, "C5": {"Vzz_1e21_V_per_m2": 3.68, "asymmetry": 0.29}, "C6": {"Vzz_1e21_V_per_m2": -2.68, "asymmetry": 0.84}, "C7": {"Vzz_1e21_V_per_m2": -1.55, "asymmetry": 0.47}, "H1": {"Vzz_1e21_V_per_m2": 2.91, "asymmetry": 0.05, "isotope": "2H", "quadrupole_coupling_size_MHz": 0.201, "highest_NQR_line_MHz": 0.154}, "H2": {"Vzz_1e21_V_per_m2": 2.82, "asymmetry": 0.03, "isotope": "2H", "quadrupole_coupling_size_MHz": 0.195, "highest_NQR_line_MHz": 0.148}, "H3": {"Vzz_1e21_V_per_m2": 2.78, "asymmetry": 0.01, "isotope": "2H", "quadrupole_coupling_size_MHz": 0.192, "highest_NQR_line_MHz": 0.145}, "H4": {"Vzz_1e21_V_per_m2": 2.83, "asymmetry": 0.1, "isotope": "2H", "quadrupole_coupling_size_MHz": 0.196, "highest_NQR_line_MHz": 0.152}, "H5": {"Vzz_1e21_V_per_m2": 3.44, "asymmetry": 0.19, "isotope": "2H", "quadrupole_coupling_size_MHz": 0.238, "highest_NQR_line_MHz": 0.19}, "H6": {"Vzz_1e21_V_per_m2": 3.27, "asymmetry": 0.2, "isotope": "2H", "quadrupole_coupling_size_MHz": 0.226, "highest_NQR_line_MHz": 0.18}, "O1": {"Vzz_1e21_V_per_m2": -22.0, "asymmetry": 0.69, "isotope": "17O", "quadrupole_coupling_size_MHz": 13.6, "highest_NQR_line_MHz": 3.79}, "O2": {"Vzz_1e21_V_per_m2": -21.7, "asymmetry": 0.76, "isotope": "17O", "quadrupole_coupling_size_MHz": 13.4, "highest_NQR_line_MHz": 3.69}, "O3": {"Vzz_1e21_V_per_m2": -21.9, "asymmetry": 0.72, "isotope": "17O", "quadrupole_coupling_size_MHz": 13.6, "highest_NQR_line_MHz": 3.76}, "O4": {"Vzz_1e21_V_per_m2": -22.0, "asymmetry": 0.71, "isotope": "17O", "quadrupole_coupling_size_MHz": 13.6, "highest_NQR_line_MHz": 3.77}, "N1": {"Vzz_1e21_V_per_m2": -2.01, "asymmetry": 0.48, "Vzz_axis": "at 59° to its shortest bond (to O)", "isotope": "14N", "quadrupole_coupling_size_MHz": 0.995, "highest_NQR_line_MHz": 0.866}, "N2": {"Vzz_1e21_V_per_m2": -11.8, "asymmetry": 0.15, "Vzz_axis": "at 72° to its shortest bond (to N)", "isotope": "14N", "quadrupole_coupling_size_MHz": 5.85, "highest_NQR_line_MHz": 4.61}, "N3": {"Vzz_1e21_V_per_m2": -2.2, "asymmetry": 0.31, "Vzz_axis": "at 61° to its shortest bond (to O)", "isotope": "14N", "quadrupole_coupling_size_MHz": 1.09, "highest_NQR_line_MHz": 0.9}, "N4": {"Vzz_1e21_V_per_m2": -7.72, "asymmetry": 0.78, "Vzz_axis": "at 87° to the line to its nearest atom, an H", "isotope": "14N", "quadrupole_coupling_size_MHz": 3.82, "highest_NQR_line_MHz": 3.6}}}, "structure": {"cell": {"a": 4.508, "b": 9.301, "c": 9.624, "alpha": 89.48, "beta": 94.9, "gamma": 102.12}, "sites": [["C", "2i", 0.0124, 0.2438, 0.3834], ["C", "2i", 0.0271, 0.2464, 0.1345], ["C", "2i", 0.1095, 0.1845, 0.2635], ["C", "2i", 0.127, 0.6413, 0.8755], ["C", "2i", 0.1556, 0.6464, 0.6255], ["C", "2i", 0.2174, 0.588, 0.754], ["C", "2i", 0.2699, 0.0669, 0.2643], ["H", "2i", 0.0865, 0.2014, 0.0402], ["H", "2i", 0.1879, 0.5974, 0.9758], ["H", "2i", 0.2301, 0.6065, 0.5321], ["H", "2i", 0.3259, 0.0144, 0.3605], ["H", "2i", 0.4457, 0.1145, 0.9412], ["H", "2i", 0.4707, 0.1398, 0.7593], ["O", "2i", 0.0474, 0.763, 0.3812], ["O", "2i", 0.2781, 0.1215, 0.5453], ["O", "2i", 0.3702, 0.397, 0.8714], ["O", "2i", 0.5119, 0.4439, 0.663], ["N", "2i", 0.0845, 0.1974, 0.5244], ["N", "2i", 0.3468, 0.0225, 0.1464], ["N", "2i", 0.3779, 0.4688, 0.7631], ["N", "2i", 0.476, 0.9093, 0.1495]], "relaxed_in": "r²SCAN+rVV10", "starting_structure": "a measured one from the Crystallography Open Database"}, "ground_state": {"method": "r²SCAN+rVV10", "program": "dft", "energy_above_hull_meV_per_atom": 545, "magnetic_order": "none"}, "notes_on_the_results": {"notes": ["By Löwdin's projections, N2's p orbital along the axis of Vzz holds 1.59 electrons, and the two across it 1.07 each on average; N3's p orbital along the axis of Vzz holds 1.13 electrons, and the two across it 1.06 each on average; N4's p orbital along the axis of Vzz holds 1.59 electrons, and the two across it 1.22 each on average. These counts move charge from anions to cations, so they compare only between sites with like neighbours, and to about 0.03 electron. In our tests such counts followed large changes of a gradient, but not always those of about 10%.", "Where the asymmetry is near 1, Vzz's sign and axis say little.", "The remaining notes are on the crystal's structure and ground state.", "Its volume ends 9% smaller than in the measured structure from which it began. The calculation leaves out thermal and zero-point expansion.", "In our tests on crystals of molecules, so narrow a gap in r²SCAN+rVV10 was typically 25 to 40% narrower than HSE06's, which may itself be too narrow."]}, "run_times": {"this_property": ["r²SCAN+rVV10 single point with electric field gradients (42 atoms, 96 k-points): 18 s on 16 vCPUs (AMD EPYC).", "r²SCAN+rVV10 single point (42 atoms, 96 k-points): 30 s on 16 vCPUs (AMD EPYC).", "Together these used 13 vCPU-minutes."]}}